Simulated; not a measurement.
{"step": "TiCp2* → Ti(cyclo[CCHCHCHCH])(Cp)* + H*", "abbreviations": {"Cp": "cyclopentadienyl, C5H5"}, "face": "C54-TiSi₂(111)", "about": "Part of a network of reactions for the thermal atomic layer deposition of TiSi2 on itself. The slab was cut from the crystal at rev-vdW-DF2's lattice (a = 4.805, b = 8.267, c = 8.541 Å), and is 6.9 Å thick, with its lowest 42% of atoms held and Si outermost. In rev-vdW-DF2 it had the lowest surface energy of 26 endings of 9 low-index faces that aren't polar, each in its smallest cell, at chemical potentials midway between those of the film's equilibria with its two neighbouring solids. In rev-vdW-DF2's tests of this slab with Cl, CO and an adatom, a finer k-mesh than the energies' moved an energy of adsorption by up to 0.01 eV (1.1%), a wider cell (where the site was the same) by 0.006 eV (0.5%), and more held layers by 0.04 eV (3.5%), where the percentages are of those energies' mean size. The film is taken to be this form of the crystal, though it may grow in another, or be amorphous.", "method": "Plane-wave PAW DFT in our DFT code. rev-vdW-DF2 made the structures and vibrations, from starts that learned potentials proposed, and r²SCAN+rVV10, optB88-vdW and RPBE are single points on those structures. optB88-vdW is close kin to rev-vdW-DF2, so their agreement shows little, and RPBE has no dispersion, so it binds large fragments too weakly. A star marks what is adsorbed. Each fragment is alone in its cell on a clean face, where a film that grows is crowded and rough. Energies are electronic, with no zero-point energy unless they say so. The slab is Ti32Si64, with its lowest 40 atoms held, in a cell of 1.82 nm² by 25 Å, with a dipole correction. Its k-mesh is 2×2 shifted for structures and 2×2 shifted for energies, which are extrapolated from a Gaussian smearing of 0.2 eV. Each energy had a search for lower electronic states. rev-vdW-DF2's also tested for a magnet, and the other methods have spin only where it found one. Wavenumbers are with the slab held still, so by the reduced mass the stretch of a bond to one of its atoms is too low, by up to about half where that atom is much the lighter. Reactants and products are each at their lowest found, and apart, from runs that aren't among those timed here. Atoms count as bonded within 1.22 times the sum of their covalent radii plus 0.1 Å, and hollows of different stacking aren't told apart.", "search": "The learned potential PET-MAD began 18 scans and 40 guesses with the bonds half made, and refined the lowest, which it also tried at 24 other places. Another learned potential climbed from 32 copies of the lowest tops. DFT tried 3 of the lowest paths, and a lower one may exist. Moves between sites and conformers are taken to be faster than the step. One calculator jumped between all these structures, which is the likely cause of any warning on its trajectory's energy.", "known_errors": ["Against 15 barriers of small molecules on Ru, Rh, Ir and NiAl, derived from measurements (three are those of functionals that match molecular beams, one of them RPBE), the mean absolute error was 0.41 eV (46% of the mean size) in rev-vdW-DF2, 0.50 (55%) in r²SCAN+rVV10, 0.35 (39%) in optB88-vdW and 0.16 (18%) in RPBE. On average rev-vdW-DF2 put the 7 from the gas 0.56 eV (77%) too low, the 5 splittings on the surface 0.29 eV (31%) too low and the 3 recombinations 0.28 eV (22%) too high. In rev-vdW-DF2, 29 differences between them of over 0.2 eV (0.87 on average) were 58% off, and 86% had the right sign. So rev-vdW-DF2 missed our pass mark (0.2 eV and 25%, with differences under 50% off and 85% right in sign). RPBE met it. Trends between faces are barely tested. No measured case had a halogen, a precursor or a large ligand, or was on Mo or a silicide.", "In all 26 whole reactions that were checked against tabulated enthalpies (of metal halides, carbonyls and RuO₄), all four methods put the way from the gaseous precursor to the film too far uphill, by a mean 1.6 to 1.9 eV a molecule (47% to 57% of the mean size). Their spread doesn't show this error, and how it's shared among the steps is unknown.", "A random 162 steps were searched again on PET-MAD alone, about three times as hard and from another seed. In rev-vdW-DF2 its top was over 0.1 eV lower (about 14% of a typical barrier) in 24, and that much higher in 11. Only 10 of the lower ones were converged saddles that lead to the products, and those were at most 0.5 eV lower.", "As a test of the program alone, VASP made r²SCAN+rVV10 single points on the same structures for 1099 steps of smaller fragments without spin. Its barriers differed from our DFT code's by a mean 0.004 eV (0.6% of their mean size), and by at most 0.03."], "outcome": "The top is a saddle that was converged on DFT's forces, with a negative curvature along its mode. DFT relaxations from its two sides gave the structures before and after it. Those could stop at 0.05 eV/Å, so either may be a shelf and no true minimum.", "top_above_the_reactants_eV": {"rev-vdW-DF2": 0.43, "r²SCAN+rVV10": 0.61, "optB88-vdW": 0.6, "RPBE": 1.04, "range": "0.61 eV, 91% of their mean size (0.18 eV without RPBE)"}, "reaction_energy_eV": {"rev-vdW-DF2": -0.66, "r²SCAN+rVV10": -0.5, "optB88-vdW": -0.53, "RPBE": 0.01, "range": "0.67 eV, 158% of their mean size (0.16 eV without RPBE)", "signs": "too near zero to tell"}, "rates": {"about": "By transition-state theory, at kT/h over the highest in free energy of the top and the two sides, with no tunnelling, diffusion or count of equivalent paths. Where two fragments meet, a constant is per site, and is to be multiplied by both coverages. The adsorbate's atoms vibrate harmonically on a rigid slab, with imaginary modes and those under 50 cm⁻¹ raised to that, which understates the entropy of what is loosely bound.", "°C": [200, 300, 400], "forward": {"rev-vdW-DF2_zero_point_change_to_the_top_eV": -0.17, "rev-vdW-DF2_prefactor_over_the_top_at_300_°C_per_s": "4.1e+11", "log10_rate_constant_per_s": {"rev-vdW-DF2": [8.8, 9.3, 9.7], "r²SCAN+rVV10": [6.9, 7.8, 8.4], "optB88-vdW": [7.0, 7.8, 8.4], "RPBE": [2.3, 4.0, 5.1], "range": [6.5, 5.3, 4.6], "range_without_RPBE": [1.9, 1.5, 1.3]}}, "backward": {"rev-vdW-DF2_zero_point_change_to_the_top_eV": -0.05, "rev-vdW-DF2_prefactor_over_the_top_at_300_°C_per_s": "9.4e+12", "log10_rate_constant_per_s": {"rev-vdW-DF2": [1.9, 3.9, 5.3], "r²SCAN+rVV10": [1.7, 3.7, 5.1], "optB88-vdW": [1.5, 3.5, 5.0], "RPBE": [2.5, 4.4, 5.7], "range": [1.0, 0.9, 0.7], "range_without_RPBE": [0.4, 0.4, 0.3]}}}, "in_rev-vdW-DF2": {"apart": {"TiCp2*": "Ti to 1 Si", "Ti(cyclo[CCHCHCHCH])(Cp)*": "Ti to 1 Si and 1 Ti; C to 1 Si and 1 Ti", "H*": "H to 1 Si and 1 Ti"}, "along_the_path": {"before": {"eV_against_the_top_on_the_structures_mesh": -0.14, "parting_C14–H15_Å": 1.18, "bonded": "Ti to 2 Si and 1 Ti; C to 1 Si and 1 Ti; H to 1 Ti"}, "top": {"eV_against_the_top_on_the_structures_mesh": 0.0, "parting_C14–H15_Å": 1.44, "bonded": "Ti to 2 Si and 1 Ti; C to 1 Si and 1 Ti; H to 1 Ti"}, "after": {"eV_against_the_top_on_the_structures_mesh": -0.66, "parting_C14–H15_Å": 2.72, "bonded": "Ti to 2 Si and 1 Ti; C to 1 Si and 1 Ti; H to 1 Si and 1 Ti"}}, "at_the_top": {"bonds_to_the_slab_Å": {"Ti1–Si(s)": [2.6, 2.94], "Ti1–Ti(s)": [3.19], "C14–Si(s)": [2.03], "C14–Ti(s)": [2.57], "H15–Ti(s)": [1.86]}, "own_bonds_Å": {"Ti1–C2": 2.39, "Ti1–C4": 2.34, "C2–C4": 1.42, "Ti1–C6": 2.37, "C4–C6": 1.42, "Ti1–C8": 2.38, "C6–C8": 1.42, "Ti1–C10": 2.41, "C2–C10": 1.42, "C8–C10": 1.42, "Ti1–C12": 2.4, "Ti1–C14": 2.47, "C12–C14": 1.46, "Ti1–C16": 2.32, "C14–C16": 1.48, "Ti1–C18": 2.35, "C16–C18": 1.4, "Ti1–C20": 2.37, "C12–C20": 1.41, "C18–C20": 1.43}, "bader_charge_e": -0.18, "bader_charges_e": {"Ti1": 1.39, "C2": -0.15, "C4": -0.17, "C6": -0.12, "C8": -0.14, "C10": -0.14, "C12": -0.15, "C14": -0.64, "C16": -0.19, "C18": -0.11, "C20": -0.12}, "work_function_eV": {"clean": 4.68, "with_it": 3.9}, "d_band_centre_of_the_bonded_atoms_when_clean_eV": 1.13, "largest_move_of_a_slab_atom_Å": 0.17, "wavenumbers_cm-1": "926i 56 73 86 92 114 149 171 217 239 269 284 290 335 357 396 570 588 594 613 714 770 777 785 795 804 817 823 826 829 850 883 890 898 958 1005 1011 1040 1053 1057 1058 1092 1123 1140 1248 1260 1345 1358 1363 1383 1410 1420 1424 1456 3098 3117 3121 3130 3131 3138 3143 3146 3157", "structure_Å": "Ti1 0.00 0.00 1.94; C2 -0.03 -2.34 2.42; H3 -0.54 -3.07 1.79; C4 -0.62 -1.63 3.51; H5 -1.65 -1.72 3.83; C6 0.40 -0.85 4.12; H7 0.28 -0.23 4.99; C8 1.60 -1.03 3.38; H9 2.55 -0.55 3.57; C10 1.33 -1.96 2.34; H11 2.06 -2.35 1.63; C12 0.50 2.35 2.03; H13 1.46 2.76 1.74; C14 -0.66 2.24 1.14; H15 -1.46 3.38 0.81; C16 -1.69 1.59 1.97; H17 -2.69 1.34 1.61; C18 -1.23 1.49 3.29; H19 -1.80 1.10 4.13; C20 0.13 1.93 3.32; H21 0.77 1.94 4.20; Ti(s) -0.39 -1.09 -1.03; Si(s) -0.20 1.39 -0.64; Si(s) 1.85 0.13 0.11; Ti(s) -0.89 3.74 -0.92"}}, "notes": ["Whatever has over nine atoms other than H is in a wider cell than the rest. Each energy is taken against its own cell's clean slab."], "run_times": ["a search for a fragment's poses with the learned potential PET-MAD (117 atoms): 695 s on 16 vCPUs (Intel Xeon).", "a search for a step's saddles with the learned potential PET-MAD (117 atoms): 1,687 s on 16 vCPUs (Intel Xeon).", "rev-vdW-DF2 search for a saddle and its ends in our DFT code, with the learned potential PET-MAD choosing the steps, 2 runs (117 atoms): 702 to 2,088 s each on 16 vCPUs (AMD EPYC).", "rev-vdW-DF2 relaxation of a slab in our DFT code (96 atoms): 48 s on 16 vCPUs (AMD EPYC).", "rev-vdW-DF2 single point on a slab in our DFT code, with a search for lower electronic states, 3 runs (96 to 117 atoms): 31 to 215 s each on 16 vCPUs (AMD EPYC).", "r²SCAN+rVV10 single point on a slab in our DFT code, with a search for lower electronic states, 2 runs (96 to 117 atoms): 117 to 129 s each on 16 vCPUs (AMD EPYC, Intel Xeon).", "optB88-vdW single point on a slab in our DFT code, with a search for lower electronic states, 2 runs (96 to 117 atoms): 30 to 50 s each on 16 vCPUs (AMD EPYC, Intel Xeon).", "RPBE single point on a slab in our DFT code, with a search for lower electronic states, 2 runs (96 to 117 atoms): 22 to 99 s each on 16 vCPUs (AMD EPYC, Intel Xeon).", "searches for saddles and their ends with a learned potential, and not DFT (117 atoms): 23 s on one shared H100.", "rev-vdW-DF2 force constants of an adsorbate by finite differences in our DFT code, 4 runs (117 atoms): 1,000 to 1,654 s each on 16 vCPUs (AMD EPYC, Intel Xeon)."]}